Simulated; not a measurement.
{"formula": "LaRu4P12", "space_group": "Im-3", "property": "the elastic constants, and the bulk, shear and Young's moduli", "method": {"name": "small strains, starting from the crystal as relaxed in PBE+D3", "program": "our DFT code", "run_in": "PBE+D3", "as_run": ["Our DFT code strained the relaxed crystal, in PBE+D3."], "in_general": "The cell is strained slightly along each independent direction, its atoms are relaxed, and the elastic constants are read from the stresses, in the ground state's own method and magnetic order. The moduli are Hill's means for a dense polycrystal at 0 K. They say how a perfect crystal gives at first, and nothing of when it yields or breaks. Our DFT code, VASP or ABINIT gives the forces and stresses, and our own scripts fit the constants to them. Outside our DFT code they also relax the atoms, and they correct VASP's stress for its cutoff."}, "notes": ["Our DFT code strained the relaxed crystal, in PBE+D3."], "structure": {"cell": {"a": 8.024}, "sites": [["La", "2a", 0, 0, 0], ["Ru", "8c", 0.25, 0.25, 0.25], ["P", "24g", 0, 0.1444, 0.3583]], "relaxed_in": "PBE+D3", "starting_structure": "a calculated one from the Materials Project"}, "values": {"bulk_modulus_in_GPa": 177, "shear_modulus_in_GPa": 105, "Young's_modulus_in_GPa": 263}, "notes_on_the_results": {"notes": ["Elastic constants in GPa (atoms relaxed under strains of about 2%): C₁₁ = 313, C₁₂ = 109, C₄₄ = 107.", "A polycrystal, by Hill's mean: bulk modulus 177 GPa, shear modulus 105 GPa, Young's modulus 263 GPa, Poisson's ratio 0.25."]}, "run_times": {"this_calculation": ["Our DFT code, PBE+D3 relaxation in a fixed cell for the elastic constants, 2 runs (17 atoms, 10×10×10 k-mesh): 62 s (5 steps) and 69 s (4 steps) on 16 vCPUs (AMD EPYC)."]}}